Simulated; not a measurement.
{"formula": "Zr4RhCu", "space_group": "I422", "property": "relaxed structure and formation energy", "method": {"name": "r²SCAN", "program": "dft", "known_error": "On alloys and other crystals with few anions or none in our tests, it missed measured formation enthalpies by 0.05 eV per atom and volumes by 1.5% on average. Its competing phases and elements may have used one too. Put on one zero, their energies agreed within 0.13 meV per atom in nine of ten, but about one magnetic run in fifty ended in another state."}, "notes": ["A learned potential took the relaxation's first steps, and DFT finished it. No distortion of lower symmetry was looked for, except any that an order of spins or orbitals brings, so the crystal may be unstable against one.", "The hull is built from a list of measured and predicted phases of these elements, in the same method. Most of those were relaxed by a learned potential and then loosely by DFT, which in a few left the potential's cell as it was.", "In our tests the cohesive energies of 22 transition metals missed by 0.4 eV per atom on average, and a compound carries its elements' errors in proportion.", "The states at the Fermi level are averaged over about 0.1 eV.", "The formation energy is relative to ω-Zr (lower in r²SCAN than its usual form), fcc Rh and fcc Cu."], "structure": {"cell": {"a": 6.603, "c": 5.315}, "sites": [["Zr", "8j", 0.3383, 0.8383, 0.25], ["Rh", "2a", 0, 0, 0], ["Cu", "2b", 0, 0, 0.5]], "relaxed_in": "r²SCAN", "before_relaxation": {"source": "a calculated one, made by putting other elements into a structure from the Materials Project or the Crystallography Open Database and relaxing it with the learned potential PET-OMat", "space_group": "I422", "cell": {"a": 6.632, "c": 5.309}, "sites": [["Zr", "8j", 0.3402, 0.8402, 0.25], ["Rh", "2a", 0, 0, 0], ["Cu", "2b", 0, 0, 0.5]]}}, "values": {"formation_energy_eV_per_atom": -0.365, "energy_above_hull_meV_per_atom": 12, "cohesive_energy_eV_per_atom": 5.71, "band_gap_eV": 0.0, "states_at_fermi_level_per_eV_per_atom": 1.07, "unenhanced_sommerfeld_coefficient_mJ_per_K2_per_mol_of_atoms": 2.52, "density_g_per_cm3": 7.61, "volume_Å3_per_atom": 19.31, "magnetic_order": "none", "dimensions_of_bonding": 3, "is_polar": false, "nearest_neighbours_Å": {"Rh–Cu": 2.66, "Zr–Rh": 2.81}, "neighbours": {"Zr": "2 Rh at 2.81 Å, 2 Cu at 2.81 Å and 11 Zr at 3.02 to 3.50 Å", "Rh": "2 Cu at 2.66 Å and 8 Zr at 2.81 Å", "Cu": "2 Rh at 2.66 Å and 8 Zr at 2.81 Å"}, "lowest_mixture_of_other_formulas": [{"formula": "Zr7Rh3", "space_group": "P6_3mc", "share_of_atoms": 0.476, "formation_energy_eV_per_atom": -0.532, "structure_is_from": "Alexandria"}, {"formula": "Zr2Cu", "space_group": "I4/mmm", "share_of_atoms": 0.429, "formation_energy_eV_per_atom": -0.128, "structure_is_from": "the Materials Project"}, {"formula": "Zr2RhCu", "space_group": "P2_1/m", "share_of_atoms": 0.095, "formation_energy_eV_per_atom": -0.532, "structure_is_from": "Alexandria"}], "energy_above_that_mixture_meV_per_atom": -6}, "notes_on_the_results": {"notes": ["The crystal lies 12 meV per atom above another structure of this formula, one from our own calculations in space group P4/nbm. That structure has a formation energy of −0.377 eV per atom and 19.2 Å³ per atom, and is listed with 12 atoms in its primitive cell. On its own mesh of k-points, that structure's gap is zero in r²SCAN.", "No lower state came from starting with parallel or opposed spins."]}, "run_times": {"relaxation_and_ground_state": ["The learned potential PET-MAD, first guess at the structure, which DFT may not use (6 atoms): 10 s on 4 vCPUs (AMD EPYC).", "r²SCAN single point, 17 runs: from 11 s (6 atoms, 7×7×7 k-mesh, light settings) to 61 s (12 atoms, 160 k-points, spin-polarised, light settings) on 4 vCPUs (AMD EPYC), summing to 8.5 min.", "r²SCAN relaxation (6 atoms, 7×7×7 k-mesh, 5 steps): 21 s on 4 vCPUs (AMD EPYC).", "r²SCAN single point with band energies (6 atoms, 360 k-points, bands at 216 k-points): 27 s on 4 vCPUs (AMD EPYC).", "Together these used 38 vCPU-minutes."]}}